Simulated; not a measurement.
{"material": "amorphous Sc₀.₉Al₀.₁O₁.₂₉N₀.₁₄ on 4H-SiC", "family": "amorphous insulators on GaN and silicon carbide", "design": {"channel": "4H-SiC", "host": "Sc", "guest": "Al", "share": 0.1, "nitrogen": 0.1}, "what": "one cell of amorphous Sc₀.₉Al₀.₁O₁.₂₉N₀.₁₄", "formula": "Al4Sc40N6O57", "method": "Quenched from the melt with the learned potential PET-MAD, which also gave the vibrations, and relaxed with its cell in r²SCAN (our DFT code). The gap with vibrations is from one snapshot, so its difference from the gap at rest is noisy. A gap is at Γ. It passes over one filled level for every 20 anions, and up to as many empty ones that are spread over fewer than ten atoms. The optical permittivity is from r²SCAN in VASP.", "check_against_measurements": {"summary": "Barriers for holes were compared with 18 photoemission values from three groups, mostly of simple oxides on GaN. A change of insulator within one group's values was 0.63 eV off, against 1.03 eV for predicting no change, but among the metal oxides alone it was hardly better than predicting no change. Barriers for electrons failed the same check (1.6 eV off, no better than no change), and oxynitrides, the interface's own dipole and the other properties are unchecked.", "properties": {"barrier for holes": {"bar": "missed, with an error in a change of 0.63 eV, where 0.5 was allowed and predicting no change gives 1.03", "least_change_taken_as_resolved": "0.65 eV"}}, "failed": {"barrier for electrons": "an error in a change of 1.63 eV, against a bar of 0.50 and 1.60 for predicting no change"}}, "known_limit": "Against 12 measured cases on GaN and SiC, ten of this method's conduction edges were within about 0.8 eV, as often high as low. MgO's was about 3 eV too low, and that of an oxide of Al and Ti 1.5 eV too high. So a change in the barrier for electrons between insulators was no better than predicting none.", "caveats": ["By our own rule, a cell is partly crystallised if its cations' strongest Bragg peak is over half a perfect crystal's. Glassy ones have 0.15 to 0.4 of it, and some lie between.", "The hybrid's gaps of these glasses can miss those of real films by about 2 eV either way. Silica's is 9.9 eV against a measured 8.9 (Afanas'ev and Stesmans, 2000), and MgO's barriers on GaN are 2.3 eV for holes and 0.1 for electrons, against a measured 1.2 and 2.8 (Supardan and colleagues, 2019)."], "quench_ps": 13.8, "partly_crystallised": false, "gap_ev": {"r2scan": 3.881, "hse06": 4.804, "dielectric_dependent_pbe0": 5.545, "dielectric_dependent_pbe0_with_vibrations": 5.429}, "cations": {"Al": {"anions_around": 4.0, "median_bond_angstrom": 1.776}, "Sc": {"anions_around": 5.45, "median_bond_angstrom": 2.103}}, "largest_force_left_ev_angstrom": 0.05, "structure_from_learned_potential": {"lattice_angstrom": [[11.276, 0.0, 0.0], [0.0, 11.276, 0.0], [0.0, 0.0, 11.276]], "sites_fractional": [["O", 0.0544, 0.8396, 0.8856], ["O", 0.7855, 0.1866, 0.041], ["O", 0.7766, 0.1943, 0.7755], ["Sc", 0.3707, 0.2993, 0.9491], ["O", 0.1669, 0.5303, 0.8284], ["O", 0.3028, 0.4445, 0.0573], ["Sc", 0.3933, 0.4913, 0.2032], ["Sc", 0.9381, 0.849, 0.3059], ["Sc", 0.1437, 0.7489, 0.5332], ["O", 0.3772, 0.0364, 0.2714], ["Sc", 0.6244, 0.5165, 0.0097], ["O", 0.9705, 0.7536, 0.1453], ["N", 0.0922, 0.8812, 0.6453], ["Sc", 0.9083, 0.5791, 0.0907], ["Sc", 0.1265, 0.4271, 0.1795], ["O", 0.4939, 0.3452, 0.2532], ["Sc", 0.6396, 0.2697, 0.1406], ["Sc", 0.4273, 0.0571, 0.0958], ["O", 0.501, 0.6053, 0.1272], ["O", 0.0012, 0.1966, 0.3101], ["Sc", 0.7308, 0.0106, 0.1118], ["Sc", 0.2478, 0.5936, 0.9676], ["Sc", 0.2412, 0.9674, 0.3522], ["O", 0.2355, 0.1286, 0.4271], ["O", 0.2514, 0.6038, 0.5663], ["O", 0.2929, 0.101, 0.7091], ["Sc", 0.7875, 0.4312, 0.2969], ["O", 0.5483, 0.339, 0.0007], ["O", 0.8144, 0.61, 0.3379], ["N", 0.2772, 0.7922, 0.4013], ["Al", 0.6799, 0.6331, 0.4182], ["O", 0.7726, 0.2502, 0.2776], ["O", 0.5463, 0.1645, 0.6953], ["O", 0.3134, 0.2001, 0.1126], ["Sc", 0.8835, 0.1003, 0.9029], ["O", 0.809, 0.7068, 0.7946], ["Sc", 0.1327, 0.221, 0.7231], ["N", 0.0125, 0.3572, 0.7468], ["O", 0.4554, 0.1227, 0.9235], ["Al", 0.3102, 0.8576, 0.9896], ["O", 0.7483, 0.6897, 0.5459], ["O", 0.5584, 0.7195, 0.3676], ["O", 0.5849, 0.1016, 0.1539], ["Sc", 0.4445, 0.0242, 0.7748], ["Sc", 0.8788, 0.2882, 0.6411], ["Sc", 0.2339, 0.4823, 0.4338], ["Al", 0.5166, 0.3981, 0.4017], ["O", 0.487, 0.6886, 0.6499], ["O", 0.409, 0.6196, 0.8733], ["O", 0.9473, 0.4354, 0.2132], ["Sc", 0.86, 0.1098, 0.3763], ["O", 0.4131, 0.5182, 0.4012], ["Sc", 0.055, 0.893, 0.0552], ["Sc", 0.3583, 0.208, 0.3151], ["O", 0.831, 0.9862, 0.2495], ["O", 0.9531, 0.9656, 0.4394], ["O", 0.8989, 0.4891, 0.9317], ["Sc", 0.9702, 0.0098, 0.607], ["N", 0.6495, 0.4713, 0.8207], ["O", 0.9976, 0.0752, 0.0518], ["O", 0.8277, 0.9236, 0.6838], ["O", 0.6478, 0.4751, 0.4188], ["Sc", 0.9636, 0.7861, 0.7461], ["Sc", 0.683, 0.7921, 0.6778], ["O", 0.057, 0.4578, 0.4726], ["O", 0.2276, 0.5618, 0.2644], ["O", 0.7142, 0.4377, 0.1425], ["O", 0.2238, 0.3379, 0.5914], ["Sc", 0.3876, 0.2476, 0.6352], ["O", 0.7491, 0.6388, 0.0318], ["Sc", 0.1126, 0.2526, 0.4376], ["Sc", 0.5314, 0.7702, 0.1885], ["O", 0.088, 0.5457, 0.0545], ["O", 0.0189, 0.185, 0.5732], ["Sc", 0.7286, 0.7893, 0.951], ["O", 0.2234, 0.7494, 0.064], ["N", 0.4302, 0.3535, 0.776], ["O", 0.5929, 0.7841, 0.845], ["Sc", 0.8167, 0.5247, 0.7777], ["Sc", 0.9218, 0.2369, 0.1539], ["O", 0.4283, 0.8761, 0.0868], ["O", 0.5764, 0.9368, 0.6665], ["Sc", 0.0581, 0.4117, 0.9142], ["O", 0.7917, 0.1461, 0.5367], ["Sc", 0.601, 0.2876, 0.8287], ["O", 0.8355, 0.4546, 0.6018], ["O", 0.034, 0.081, 0.7916], ["O", 0.034, 0.7136, 0.3945], ["O", 0.8047, 0.9537, 0.9528], ["O", 0.6652, 0.8458, 0.1158], ["Sc", 0.1744, 0.9503, 0.7888], ["Sc", 0.161, 0.1544, 0.0267], ["Sc", 0.4091, 0.6903, 0.4784], ["Sc", 0.6952, 0.0705, 0.6604], ["O", 0.2167, 0.9844, 0.0006], ["Al", 0.4483, 0.7524, 0.7947], ["O", 0.0118, 0.6425, 0.6407], ["Sc", 0.9182, 0.5842, 0.4958], ["O", 0.2012, 0.2595, 0.8897], ["O", 0.11, 0.9068, 0.2408], ["O", 0.229, 0.3401, 0.3161], ["Sc", 0.4891, 0.518, 0.7504], ["Sc", 0.1622, 0.727, 0.25], ["O", 0.4528, 0.2762, 0.47], ["Sc", 0.119, 0.4873, 0.6639], ["N", 0.3428, 0.8678, 0.8289], ["O", 0.062, 0.3015, 0.0668]]}, "structure_after_r2scan": {"lattice_angstrom": [[11.249, 0.173, 0.072], [0.173, 11.322, 0.038], [0.072, 0.038, 11.206]], "sites_fractional": [["O", 0.0557, 0.8411, 0.8838], ["O", 0.7836, 0.1864, 0.0417], ["O", 0.7753, 0.1919, 0.7769], ["Sc", 0.3716, 0.2991, 0.9501], ["O", 0.1655, 0.53, 0.8285], ["O", 0.3012, 0.4432, 0.0564], ["Sc", 0.392, 0.4889, 0.2016], ["Sc", 0.9413, 0.8544, 0.3055], ["Sc", 0.1401, 0.7474, 0.5304], ["O", 0.3705, 0.0323, 0.271], ["Sc", 0.6243, 0.5166, 0.0076], ["O", 0.964, 0.7608, 0.1424], ["N", 0.0947, 0.8818, 0.6441], ["Sc", 0.9051, 0.5845, 0.0972], ["Sc", 0.1245, 0.4281, 0.1828], ["O", 0.4942, 0.3425, 0.2534], ["Sc", 0.6374, 0.2694, 0.1411], ["Sc", 0.4287, 0.0522, 0.0963], ["O", 0.4969, 0.6026, 0.1256], ["O", 0.0024, 0.1984, 0.309], ["Sc", 0.7293, 0.0108, 0.1139], ["Sc", 0.2466, 0.5935, 0.9664], ["Sc", 0.2329, 0.9699, 0.3541], ["O", 0.2365, 0.1308, 0.4309], ["O", 0.2506, 0.6023, 0.5648], ["O", 0.2928, 0.1024, 0.7105], ["Sc", 0.7844, 0.4285, 0.2968], ["O", 0.5476, 0.3391, 0.9992], ["O", 0.8119, 0.6052, 0.3336], ["N", 0.2737, 0.7916, 0.3985], ["Al", 0.6788, 0.6305, 0.4183], ["O", 0.7719, 0.2494, 0.2781], ["O", 0.5464, 0.1631, 0.6961], ["O", 0.3141, 0.198, 0.1118], ["Sc", 0.8829, 0.1007, 0.9043], ["O", 0.813, 0.7062, 0.7962], ["Sc", 0.1325, 0.222, 0.7244], ["N", 0.0057, 0.3626, 0.7501], ["O", 0.4579, 0.1206, 0.924], ["Al", 0.3105, 0.8557, 0.9908], ["O", 0.7482, 0.6892, 0.5428], ["O", 0.5562, 0.7164, 0.366], ["O", 0.5814, 0.1034, 0.1582], ["Sc", 0.4458, 0.0232, 0.7754], ["Sc", 0.8762, 0.2899, 0.6433], ["Sc", 0.238, 0.4769, 0.4364], ["Al", 0.5174, 0.3959, 0.401], ["O", 0.4871, 0.6871, 0.6483], ["O", 0.4118, 0.6177, 0.8738], ["O", 0.9446, 0.4358, 0.2137], ["Sc", 0.8607, 0.1127, 0.3755], ["O", 0.4133, 0.5172, 0.3997], ["Sc", 0.0534, 0.8947, 0.0534], ["Sc", 0.3605, 0.2041, 0.3159], ["O", 0.8274, 0.9884, 0.2544], ["O", 0.9662, 0.972, 0.4366], ["O", 0.8972, 0.4932, 0.9386], ["Sc", 0.9719, 0.014, 0.6061], ["N", 0.6547, 0.4681, 0.817], ["O", 0.9977, 0.0798, 0.0526], ["O", 0.8313, 0.9219, 0.6814], ["O", 0.6458, 0.4735, 0.4205], ["Sc", 0.9645, 0.7887, 0.7457], ["Sc", 0.6872, 0.7911, 0.6781], ["O", 0.0593, 0.458, 0.4688], ["O", 0.2266, 0.5598, 0.2661], ["O", 0.7102, 0.4349, 0.1421], ["O", 0.2225, 0.3393, 0.5941], ["Sc", 0.3886, 0.2474, 0.637], ["O", 0.7415, 0.6414, 0.0383], ["Sc", 0.1109, 0.2561, 0.4367], ["Sc", 0.5345, 0.7641, 0.1858], ["O", 0.0865, 0.5489, 0.0575], ["O", 0.0196, 0.1898, 0.5756], ["Sc", 0.7298, 0.7907, 0.9523], ["O", 0.2218, 0.7491, 0.0625], ["N", 0.4322, 0.3554, 0.7752], ["O", 0.5941, 0.7812, 0.8452], ["Sc", 0.8238, 0.5233, 0.778], ["Sc", 0.9222, 0.2376, 0.1515], ["O", 0.426, 0.8713, 0.0893], ["O", 0.5803, 0.9368, 0.6675], ["Sc", 0.0576, 0.4145, 0.9176], ["O", 0.7962, 0.1446, 0.5394], ["Sc", 0.6041, 0.286, 0.8285], ["O", 0.8381, 0.4556, 0.5962], ["O", 0.035, 0.0832, 0.7911], ["O", 0.0314, 0.7139, 0.3908], ["O", 0.8075, 0.9538, 0.9526], ["O", 0.6624, 0.8514, 0.1147], ["Sc", 0.1755, 0.9495, 0.7885], ["Sc", 0.1632, 0.1549, 0.0262], ["Sc", 0.4069, 0.6873, 0.4773], ["Sc", 0.6971, 0.0688, 0.6617], ["O", 0.2154, 0.9834, 0.9991], ["Al", 0.4507, 0.7499, 0.7952], ["O", 0.0098, 0.6437, 0.637], ["Sc", 0.9198, 0.5842, 0.4904], ["O", 0.202, 0.2612, 0.8886], ["O", 0.1087, 0.907, 0.2379], ["O", 0.2312, 0.3382, 0.3154], ["Sc", 0.4926, 0.5174, 0.7471], ["Sc", 0.1662, 0.7274, 0.2494], ["O", 0.4527, 0.2765, 0.4707], ["Sc", 0.1179, 0.489, 0.6644], ["N", 0.3449, 0.8679, 0.8292], ["O", 0.0645, 0.3031, 0.0693]]}, "run_times": ["r²SCAN and HSE06 on the channel's crystal in our DFT code (8 atoms): 8 s on 16 vCPUs (Intel Xeon).", "melt, quench and vibrations of the glass with PET-MAD, 6 runs (107 atoms): 1,516 to 3,002 s each on 4 vCPUs (AMD EPYC, Intel Xeon).", "r²SCAN relaxation of the glass in our DFT code, 6 runs (107 atoms): 101 to 577 s each on 16 vCPUs (AMD EPYC, Intel Xeon).", "levels of the glass in our DFT code, once with HSE06 and twice with dielectric-dependent PBE0, 6 runs (107 atoms): 241 to 368 s each on 16 vCPUs (AMD EPYC).", "melt and quench of the insulator on the channel with PET-MAD, 10 runs (279 atoms): 813 to 1,765 s each on 16 vCPUs (AMD EPYC, Intel Xeon).", "r²SCAN relaxation of the stack in our DFT code, 10 runs (375 atoms): 163 to 303 s each on 16 vCPUs (AMD EPYC, Intel Xeon)."]}